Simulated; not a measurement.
{"fragment": "Al(CH3CH(CH2)CH3)3", "formula": "AlC12H27", "covered_by": "iPr-dad*, 2 in the cell, or 1.2 a nm²", "abbreviations": {"CH3CH(CH2)CH3": "isobutyl, C4H9", "iPr-dad": "1,4-diisopropyl-1,4-diazabutadiene, C8H16N2"}, "face": "NiAl(110)", "about": "Part of a network of reactions for the thermal atomic layer deposition of NiAl on itself. The slab was cut from the crystal at rev-vdW-DF2's lattice (a = 2.881 Å), and is 6.2 Å thick, with its lowest 50% of atoms held and Al and Ni outermost. In rev-vdW-DF2 it had the lowest surface energy of 8 endings of 5 low-index faces that aren't polar, each in its smallest cell, at chemical potentials midway between those of the film's equilibria with its two neighbouring solids. In rev-vdW-DF2's tests of this slab with Cl, CO and an adatom, a finer k-mesh than the energies' moved an energy of adsorption by up to 0.02 eV (1.2%), a wider cell (where the site was the same) by 0.01 eV (1.1%), and more held layers by 0.04 eV (2.9%), where the percentages are of those energies' mean size.", "method": "Plane-wave PAW DFT in our DFT code. rev-vdW-DF2 made the structures and vibrations, from starts that learned potentials proposed, and r²SCAN+rVV10, optB88-vdW and RPBE are single points on those structures. optB88-vdW is close kin to rev-vdW-DF2, so their agreement shows little. RPBE has no dispersion, so it binds large fragments too weakly, to the slab and to each other. A star marks what is adsorbed. Energies are electronic, with no zero-point energy unless they say so. PET-MAD ran with D3 dispersion. The slab is Al56Ni56, with its lowest 56 atoms held, in a cell of 1.64 nm² by 27.5 Å, with a dipole correction. Its k-mesh is 2×2 shifted for structures and 3×3 for energies, which are extrapolated from a Gaussian smearing of 0.2 eV. Each energy had a search for lower electronic states. rev-vdW-DF2's also tested for a magnet, and the other methods have spin only where it found one. In a bond or a structure the slab's atoms are marked (s) and the layer's (l), and z is from the slab's highest atom under the layer alone. Atoms count as bonded within 1.22 times the sum of their covalent radii plus 0.1 Å, and hollows of different stacking aren't told apart. Wavenumbers are with the slab held still, so by the reduced mass the stretch of a bond to one of its atoms is too low, by up to about half where that atom is much the lighter. The layer is held still too, so the stretch of a heavy atom's bond to one of its light atoms can be several times too low. The layer's copies are spectators, and whatever the equation names is added to them. Every structure has that same count, which stay whole on the slab but are arranged anew, and its energy is taken against the layer alone, as its own search arranged it, which needn't be the lowest way. What is added can squeeze the spectators into the rest of a small cell, which can cost more than on a wide face at this coverage. Only a metal atom that is added, bare or in a complex, may bond to spectators, and not if one of its ligands is their like. Any other bond to one counts as another species, and so as another step. Whether such a layer would form, or last at a process's temperature, isn't tested here.", "the_layer_alone_in_rev-vdW-DF2": {"copies_by_their_bonds": {"C to 1 Ni; N to 1 Al; N to 1 Al and 1 Ni": 2}}, "known_errors": ["Against 9 binding energies of H, O and small molecules on Ru, Rh and Ir, derived from measurements, the mean absolute error was 0.33 eV (29% of the mean size) in rev-vdW-DF2, 0.49 (43%) in r²SCAN+rVV10, 0.33 (29%) in optB88-vdW and 0.29 (25%) in RPBE. In rev-vdW-DF2, all of them were too strong. RPBE's error is mostly that of NH₃ and two alkanes, which it binds too weakly or not at all. In rev-vdW-DF2, 7 differences between them of over 0.2 eV (0.61 on average) were 25% off, and 100% had the right sign. So rev-vdW-DF2 missed our pass mark (0.2 eV and 25%, with differences under 50% off and 85% right in sign). Trends between faces are barely tested. No measured case had a halogen, a precursor or a large ligand, or was on Mo or a compound.", "In all 26 whole reactions that were checked against tabulated enthalpies (of metal halides, carbonyls and RuO₄), all four methods put the way from the gaseous precursor to the film too far uphill, by a mean 1.6 to 1.9 eV a molecule (47% to 57% of the mean size). Their spread doesn't show this error, and how it's shared among the steps is unknown.", "That check is of clean faces. Among spectators only two values were checked, water's binding among O on Ru and CO's barrier to burning among O on Rh (with 0.44 of a layer, against the measured 0.5), and the mean absolute error was 0.18 eV (20% of the mean size) in rev-vdW-DF2, 0.33 (37%) in r²SCAN+rVV10, 0.18 (21%) in optB88-vdW and 0.27 (30%) in RPBE. These are too few for a pass.", "A lower arrangement may exist. A fragment that is no step's reactant has seldom had such a start.", "Of 161 random states and tops on covered faces, a search twice as long from another seed found one lower by over 0.1 eV for 29 (18%), by 1.12 eV at most, and only a higher one for 25. It found one for 1 of the 2 that had none.", "In 14 random cases with no spin in the narrower cells, VASP's r²SCAN+rVV10 gave the saddles' heights over their two ends within 0.008 eV of this program's on average (1.0% of their mean size), and 0.04 eV at worst."], "search": "The learned potential PET-MAD relaxed 56 starts, and then 32 changes to the lowest. The starts brought the free molecule down onto the layer or into a hole in it, or took its poses from the clean face, so a lower form may lie behind a barrier. One more had DFT's state on the clean face, held while the spectators settled. Another learned potential relaxed the lowest again. DFT relaxed 6 of the proposed structures.", "reaction": "Al(CH3CH(CH2)CH3)3(g) → Al(CH3CH(CH2)CH3)3*", "its_energy_eV": {"covered": {"rev-vdW-DF2": -0.87, "r²SCAN+rVV10": -1.0, "optB88-vdW": -1.23, "RPBE": 1.34, "range": "2.57 eV, 232% of their mean size (0.36 eV without RPBE)", "signs": "differ, but only by RPBE's"}, "clean": {"rev-vdW-DF2": -1.25, "r²SCAN+rVV10": -1.38, "optB88-vdW": -1.36, "RPBE": 0.62}}, "rise_from_the_clean_face_eV": {"rev-vdW-DF2": 0.38, "r²SCAN+rVV10": 0.38, "optB88-vdW": 0.13, "RPBE": 0.72, "range": "0.59 eV, 147% of their mean size (0.25 eV without RPBE)", "signs": "agree"}, "in_rev-vdW-DF2": {"bonded": "it lies clear of the slab", "bonded_on_the_clean_face": "Al to 2 Al and 2 Ni; C to 1 Al", "bonds_to_the_slab_Å": "none, and the nearest contact is 2.92 Å", "own_bonds_Å": {"Al1–C2": 1.98, "C2–C5": 1.53, "C5–C7": 1.53, "C5–C11": 1.53, "Al1–C15": 2.0, "C15–C18": 1.54, "C18–C20": 1.53, "C18–C24": 1.53, "Al1–C28": 1.99, "C28–C31": 1.54, "C31–C33": 1.53, "C31–C37": 1.53}, "bader_charge_e": -0.09, "bader_charges_e": {"Al1": 2.21, "C2": -0.7, "C5": 0.09, "C7": 0.02, "C11": 0.02, "C15": -0.67, "C18": 0.09, "C20": 0.02, "C24": 0.02, "C28": -0.68, "C31": 0.08, "C33": 0.02, "C37": 0.01}, "work_function_eV": {"the_layer_alone": 3.62, "with_it": 3.65}, "wavenumbers_cm-1": "34 35 40 44 49 54 61 62 69 76 79 90 110 114 137 163 189 231 245 248 253 261 272 282 332 344 351 364 367 373 416 471 490 524 576 605 635 686 725 784 788 798 891 897 897 934 936 939 941 942 957 991 996 998 1008 1009 1022 1148 1151 1153 1159 1161 1174 1181 1187 1189 1291 1294 1301 1312 1315 1321 1341 1343 1349 1357 1362 1366 1374 1392 1396 1414 1426 1427 1434 1436 1438 1443 1445 1447 1450 1451 1456 2842 2853 2862 2865 2872 2874 2893 2896 2902 2912 2923 2927 2931 2935 2952 2953 2962 2964 2983 2985 2986 2988 2993 2994 2996 2998 3001", "to_the_nearest_spectators_Å": ["H36–H(l) 2.23", "H30–H(l) 2.31"], "structure_Å": "Al1 0.00 0.00 4.69; C2 1.55 -0.23 3.48; H3 1.87 0.80 3.24; H4 1.11 -0.60 2.53; C5 2.78 -1.08 3.82; H6 3.50 -1.00 2.98; C7 3.50 -0.61 5.08; H8 4.45 -1.16 5.23; H9 3.74 0.46 5.04; H10 2.88 -0.78 5.98; C11 2.41 -2.56 3.93; H12 3.29 -3.19 4.13; H13 1.93 -2.93 3.01; H14 1.69 -2.72 4.77; C15 0.14 0.42 6.64; H16 1.12 0.08 7.00; H17 -0.61 -0.17 7.20; C18 -0.03 1.91 6.99; H19 0.19 2.05 8.06; C20 -1.47 2.39 6.76; H21 -1.76 2.31 5.70; H22 -1.59 3.45 7.06; H23 -2.19 1.79 7.34; C24 0.96 2.77 6.20; H25 2.00 2.44 6.36; H26 0.76 2.71 5.11; H27 0.89 3.84 6.47; C28 -1.75 -0.02 3.75; H29 -1.52 0.03 2.67; H30 -2.37 0.86 3.99; C31 -2.58 -1.31 4.01; H32 -3.39 -1.37 3.25; C33 -3.23 -1.28 5.39; H34 -3.90 -0.42 5.51; H35 -2.46 -1.21 6.18; H36 -3.81 -2.20 5.58; C37 -1.71 -2.55 3.83; H38 -2.29 -3.48 3.92; H39 -1.21 -2.56 2.85; H40 -0.92 -2.59 4.61; H(l) -5.31 -2.66 3.99; H(l) -3.70 1.19 2.13"}, "notes": ["Al(CH3CH(CH2)CH3)3* is bound differently on the clean face (Al to 2 Al and 2 Ni; C to 1 Al), so the two faces' values are of unlike states."], "doubts": ["Some of these results are doubtful; see the notes after them."], "notes_on_the_results": {"doubts": ["In rev-vdW-DF2 3 of 5 starts of Al(CH3CH(CH2)CH3)3* on the clean face didn't stay as they were. The lowest of those became Al(CH3CH(CH2)CH3)2* + CH3CH(CH2)CH3*, 0.05 eV below the given state, which may be short-lived."]}, "run_times": ["a search for a fragment's layers with the learned potential PET-MAD (268 atoms): 5,467 s on 16 vCPUs (AMD EPYC).", "anneals by molecular dynamics, and relaxations with a learned potential, and not DFT (164 atoms): 91 s on one shared H100.", "relaxations with a learned potential, and not DFT, 2 runs (164 to 204 atoms): 1 to 4 s each on one shared H100.", "rev-vdW-DF2 relaxation of a slab in our DFT code, 10 runs (164 to 204 atoms): 377 to 2,018 s each on 16 vCPUs (AMD EPYC, Intel Xeon).", "rev-vdW-DF2 single point on a slab in our DFT code, with a search for lower electronic states, 3 runs (164 atoms): 57 to 855 s each on 16 vCPUs (AMD EPYC, Intel Xeon).", "a search for a fragment's poses with the learned potential PET-MAD (152 atoms): 2,747 s on 16 vCPUs (AMD EPYC).", "a search for a fragment's poses among spectators with the learned potential PET-MAD (204 atoms): 2,493 s on 16 vCPUs (AMD EPYC).", "a search for spectators' places around a held fragment with the learned potential PET-MAD (204 atoms): 407 s on 16 vCPUs (AMD EPYC).", "r²SCAN+rVV10 single point on a slab in our DFT code, with a search for lower electronic states, 2 runs (164 atoms): 558 to 853 s each on 16 vCPUs (AMD EPYC, Intel Xeon).", "optB88-vdW single point on a slab in our DFT code, with a search for lower electronic states, 2 runs (164 atoms): 133 to 427 s each on 16 vCPUs (AMD EPYC, Intel Xeon).", "RPBE single point on a slab in our DFT code, with a search for lower electronic states, 2 runs (164 atoms): 116 to 292 s each on 16 vCPUs (AMD EPYC, Intel Xeon).", "rev-vdW-DF2 single point on a slab in our DFT code, with a search for lower electronic states, 4 runs (164 to 204 atoms): 284 to 1,117 s each on 32 vCPUs (AMD EPYC, Intel Xeon).", "rev-vdW-DF2 force constants of an adsorbate by finite differences in our DFT code, 7 runs (204 atoms): 871 to 1,579 s each on 16 vCPUs (AMD EPYC, Intel Xeon).", "r²SCAN+rVV10 single point on a slab in our DFT code, with a search for lower electronic states, 2 runs (204 atoms): 213 to 294 s each on 32 vCPUs (AMD EPYC, Intel Xeon).", "optB88-vdW single point on a slab in our DFT code, with a search for lower electronic states, 2 runs (204 atoms): 69 to 74 s each on 32 vCPUs (AMD EPYC).", "RPBE single point on a slab in our DFT code, with a search for lower electronic states, 2 runs (204 atoms): 37 to 61 s each on 32 vCPUs (AMD EPYC).", "rev-vdW-DF2 relaxation with a molecule's height held in our DFT code, with the learned potential PET-MAD choosing the steps (204 atoms): 1,512 s on 16 vCPUs (Intel Xeon).", "a run of our DFT code that needed more memory (164 atoms): 245 s on 16 vCPUs (AMD EPYC)."]}